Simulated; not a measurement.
{"formula": "SrPt2GeSi", "space_group": "P4/nmm", "property": "orbital make-up of the electronic states", "method": {"name": "r²SCAN, with Löwdin's projections of the states", "program": "our DFT code", "known_error": "In our tests on 61 crystals, our DFT code and VASP agreed within 0.05 eV on a centre and 1 point on a share nine times in ten, but another choice of orbitals often changes a share by 10 to 60% of itself, and typically moves a centre by 0.1 eV, or by 0.3 for an early metal's d and 0.7 for a metal's p."}, "notes": ["Our DFT code projects the states on free atoms' orbitals, made orthogonal by Löwdin's method, and our own script averages over energy, so counts and shares are approximate.", "A shell's centre is the mean energy of the middle 80% of its filled states, over all its element's atoms, and its marks are the means around their 10% and 90% points. Its count includes its share of the bonds, so a formally empty shell has one too.", "Energies are from the Fermi level, and states are counted down to −12 eV, or −17 for Ge 4s, Ge 4p and Si 3p. A shell may have gaps between its marks, so its centre is a mean and needn't be a level. Weight in a distant band can pull a mark far out, and the centre too.", "Densities of states are of both spins, and are converged to about 5%, except beside narrow peaks and in dips. Those at the Fermi level are averaged over about 0.1 eV, so beside a steep edge they take in its tail.", "The rest of the states lies in shells that aren't named, such as most elements' outer s, or in no orbital, as between the atoms. Most metals' empty p shells aren't projected on, so their neighbours' counts and shares take in part of that weight.", "The empty d shell of Sr is projected on for the shares, and not for the counts.", "The d shell of Sr is wide enough to take in part of the neighbours' states, so its weight at the Fermi level can be too high.", "These states are calculated without spin–orbit coupling, which would split Pt 5d."], "caution": "The crystal's structure or ground state is in some doubt; see the notes after the results.", "values": {"filled_shells": {"Pt 5d": {"electrons_per_atom": 9.0, "centre_eV": -3.94, "lower_mark_eV": -5.9, "upper_mark_eV": -2.0}, "Ge 4s": {"electrons_per_atom": 1.6, "centre_eV": -9.07, "lower_mark_eV": -10.6, "upper_mark_eV": -2.3}, "Ge 4p": {"electrons_per_atom": 3.0, "centre_eV": -3.73, "lower_mark_eV": -6.0, "upper_mark_eV": -0.5}, "Si 3p": {"electrons_per_atom": 3.0, "centre_eV": -3.71, "lower_mark_eV": -7.4, "upper_mark_eV": -0.5}}, "states_at_the_fermi_level_per_eV_per_atom": 0.41, "mean_states_per_eV_per_atom_in_ranges_from_the_fermi_level": {"−1.5 to 0 eV": 0.46, "−0.3 to 0 eV": 0.53, "0 to 0.3 eV": 0.37, "0 to 1.5 eV": 0.35}, "shares_at_the_fermi_level_percent": {"Pt 5d": 32, "Ge 4p": 22, "Sr 4d": 18, "Si 3p": 17, "Ge 4s": 2, "the rest": 10}, "states_at_the_fermi_level_per_eV_per_atom_of_its_element": {"Sr 4d": 0.37, "Pt 5d": 0.33, "Ge 4s": 0.032, "Ge 4p": 0.45, "Si 3p": 0.34}}, "structure": {"origin_choice": 2, "cell": {"a": 4.32, "c": 10.191}, "sites": [["Sr", "2c", 0.25, 0.25, 0.2561], ["Pt", "2a", 0.75, 0.25, 0], ["Pt", "2c", 0.25, 0.25, 0.614], ["Ge", "2c", 0.25, 0.25, 0.8683], ["Si", "2b", 0.75, 0.25, 0.5]], "relaxed_in": "r²SCAN", "starting_structure": "a calculated one from the Open Quantum Materials Database"}, "ground_state": {"method": "r²SCAN", "program": "our DFT code", "energy_above_hull_meV_per_atom": 20, "magnetic_order": "none"}, "notes_on_the_results": {"notes": ["Within 1.5 eV of the Fermi level the density of states, per eV and atom and averaged over about 0.1 eV, is highest (0.63) at −0.30 eV. Within 1.5 eV of the Fermi level it is lowest (0.29) at +1.10 eV.", "The remaining notes are on the crystal's structure and ground state.", "Another structure of this formula, one from OQMD in space group P4/nmm too but with its atoms arranged differently, lies 9 meV per atom below the crystal."]}, "run_times": {"this_property": ["Our DFT code, r²SCAN single point with density of states, 2 runs (10 atoms, 256 k-points, 1,575-point k-mesh for the density of states): 16 s each on 16 vCPUs (AMD EPYC).", "Of these, the runs added for the analysis of the shells (methods run: r²SCAN) used 4.3 vCPU-minutes.", "Of these, the runs added for the analysis of the Fermi level (methods run: r²SCAN) used 4.3 vCPU-minutes.", "A calculation may also rest on runs that weren't added for it."]}}